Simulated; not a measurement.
{"formula": "LiI", "space_group": "Fm-3m", "property": "a first look at the mean thermal expansion and, from orthorhombic up, each axis's", "method": {"name": "quasi-harmonic phonons in a learned potential, starting from the crystal as relaxed in r²SCAN+rVV10", "program": "the learned potential PET-MAD", "settings": {"potential": "PET-MAD"}, "run_in": "PET-MAD", "in_general": "The potential, not DFT, relaxes the crystal, whose phonons are calculated with it pulled and pushed. Grüneisen's relation gives the expansion, at the volume of 0 K. A potential's phonons can change erratically with strain. Which axis expands most is often wrong. The potential gives the forces and stresses. Our own scripts relax the crystal and take its compliance and force constants by finite differences, phonopy interpolates those, and the scripts sum over the modes."}, "values": {"mean_linear_thermal_expansion_at_300_K_by_a_learned_potential_in_10⁻⁶/K": null, "mean_linear_thermal_expansion_from_300_to_1000_K_by_a_learned_potential_in_10⁻⁶/K": null, "mean_Grüneisen_parameter_at_300_K_by_a_learned_potential": null, "thermal_pressure_coefficient_at_300_K_by_a_learned_potential_in_MPa/K": null, "Reuss_bulk_modulus_at_300_K_by_a_learned_potential_in_GPa": null, "heat_capacity_at_constant_pressure_at_300_K_by_a_learned_potential_in_J/(K·mol_of_atoms)": null, "thermal_expansion_along_a_at_300_K_by_a_learned_potential_in_10⁻⁶/K": null, "thermal_expansion_along_b_at_300_K_by_a_learned_potential_in_10⁻⁶/K": null, "thermal_expansion_along_c_at_300_K_by_a_learned_potential_in_10⁻⁶/K": null}, "structure": {"cell": {"a": 5.964}, "sites": [["Li", "4a", 0, 0, 0], ["I", "4b", 0.5, 0.5, 0.5]], "relaxed_in": "r²SCAN+rVV10", "starting_structure": "a measured one from the Crystallography Open Database"}, "notes_on_the_results": {"notes": ["Thermal expansion, quasi-harmonic to first order, in the learned potential PET-MAD, which learned r²SCAN. The potential itself relaxed the crystal, to 26.84 Å³ per atom, and every value here is for that structure, which DFT didn't relax. The expansion isn't settled, since some modes change so steeply with strain that the approximation fails by 300 K, as it does near a soft mode or in a very anharmonic crystal. Taken at face value it gives a mean linear coefficient of 51.8 × 10⁻⁶/K. The numbers that follow may be far off, and aren't counted as results. The phonons are on a dense mesh, with the crystal pulled and pushed a little. It leaves out electrons, spins, defects, melting and other changes of phase, and any anharmonicity beyond the modes' shift with strain.", "At 300 K the mean linear coefficient is 51.8 × 10⁻⁶/K. The mean coefficient is 38.9 at 100 K, 49.4 at 200 K and 52.8 at 400 K. By 500 K its mean length has changed by over 1.7%, beyond which this first-order theory isn't trusted. At face value, and if the crystal stays solid, it gives an average of 53.3 from 300 to 1000 K, which isn't counted as a result. The modes and the stiffness are kept as at 0 K, so a real crystal's coefficient usually rises further when hot.", "At 300 K the coefficient is the mean Grüneisen parameter, 2.19, times the heat capacity, 1.47 J/(K cm³), over three times the bulk modulus, 20.7 GPa by Reuss's bound, all at the volume that zero-point motion gives at 0 K. The first two multiply to the thermal pressure coefficient, by which the pressure rises at fixed volume: 3.21 MPa/K.", "The lower half of the modes, at 63 cm⁻¹ on average and with 98% of their kinetic energy on I, have a Grüneisen parameter of 0.94, and add 11.4 × 10⁻⁶/K to the mean coefficient. For the upper half (175 cm⁻¹, 98% on Li) those are 3.51 and 40.5.", "Zero-point motion changes the static crystal's volume by +1.59%, and warming to 300 K by a further +3.52%. That takes the bulk modulus from the static crystal's 21.5 GPa to 18.8. The heat capacity at 300 K is 24.1 J/(K·mol of atoms) at constant volume, and 26.6 at constant pressure."]}, "run_times": {"this_calculation": ["The learned potential PET-MAD, relaxation (2 atoms): 10 s on 4 vCPUs (AMD EPYC).", "The learned potential PET-MAD, relaxation, and quasi-harmonic phonons in supercells (2-atom unit cell): 25 s on 4 vCPUs (AMD EPYC).", "Together these used 2.3 vCPU-minutes."]}}